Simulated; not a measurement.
{"formula": "Sc3Co2", "space_group": "C2/m", "property": "altermagnetism and spin splitting", "method": {"name": "r²SCAN", "program": "dft", "known_error": "Its classing of a given order agreed with a second analysis for all 137 antiferromagnets in our tests, so it is as sure as the calculated order and structure."}, "notes": ["These values belong to the calculated collinear order, which may well not be the real one, and another order would have others.", "The remaining notes are on the crystal's structure and ground state.", "r²SCAN puts the magnetic metals Cr, Fe and Co too low in energy beside many of their compounds, so one that has been made can seem unstable, most of all where that element is among its competing phases.", "r²SCAN can give a metal moments that are too large, or that the real one lacks, and can choose the wrong order."], "structure": {"cell": {"a": 13.387, "b": 3.32, "c": 8.797, "beta": 112.29}, "sites": [["Sc", "4i", 0.1009, 0, 0.1933], ["Sc", "4i", 0.36, 0, 0.108], ["Sc", "4i", 0.3642, 0, 0.4705], ["Co", "4i", 0.0265, 0, 0.6551], ["Co", "4i", 0.2467, 0, 0.7765]], "relaxed_in": "r²SCAN", "starting_structure": "a calculated one, made by putting other elements into a structure from the Materials Project or the Crystallography Open Database and relaxing it with the learned potential PET-OMat"}, "values": {"is_altermagnet": false, "largest_spin_moment_within_a_sphere_μB": 1.01}, "ground_state": {"method": "r²SCAN", "program": "dft", "energy_above_hull_meV_per_atom": 105, "magnetic_order": "antiferromagnetic"}, "notes_on_the_results": {"notes": ["In the calculated order, spins are opposed in all of the Co1–Co1 pairs at 2.55 Å and in none of the Co1–Co2 pairs at 2.73 Å. An element's sites are numbered as they come in the structure. The real crystal's pattern can be another.", "It isn't an altermagnet, since an inversion takes one spin's atoms to the other's, which makes the two spins' bands the same at every k-point. None of the orders that were searched is one."]}}